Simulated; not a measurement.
{"formula": "La3Mg2Au3Sn", "space_group": "Amm2", "property": "Mössbauer parameters", "of": {"nucleus": "197Au"}, "method": {"name": "r²SCAN", "program": "dft", "known_error": "Those of linear gold(I) were 11 to 38% too small, and those of square-planar gold(III) up to 1.9 mm/s off, most of all where the measured one is near zero."}, "notes": ["Spin–orbit coupling is left out, which can move the gradients at and beside Au and Sn. In our tests it moved some heavy elements' by next to nothing, and Bi's in Bi₂Se₃ by over half.", "Where the asymmetry is near 1, the signs and Vzz's axis say little.", "The line was fitted to shifts from −1.47 to +2.45 mm/s, so one outside that range may be further off."], "structure": {"cell": {"a": 4.36, "b": 13.253, "c": 7.892}, "sites": [["La", "2a", 0, 0, 0], ["La", "4d", 0, 0.2023, 0.3694], ["Mg", "4e", 0.5, 0.119, 0.6966], ["Au", "2a", 0, 0, 0.6049], ["Au", "4e", 0.5, 0.1722, 0.0642], ["Sn", "2b", 0.5, 0, 0.3395]], "relaxed_in": "r²SCAN", "starting_structure": "a guess, made by putting other elements into another crystal's structure, and relaxing or resizing it with learned potentials"}, "values": {"sites": {"Au1": {"isomer_shift_mm_per_s": null, "quadrupole_splitting_mm_per_s": 0.81, "Vzz_1e21_V_per_m2": 7.02, "asymmetry": 0.72, "Vzz_axis": "along c (towards a neighbouring La)"}, "Au2": {"isomer_shift_mm_per_s": null, "quadrupole_splitting_mm_per_s": 2.89, "Vzz_1e21_V_per_m2": 24.4, "asymmetry": 0.86, "Vzz_axis": "along a"}}}, "ground_state": {"method": "r²SCAN", "program": "dft", "energy_above_hull_meV_per_atom": 0, "magnetic_order": "none"}, "notes_on_the_results": {"notes": ["The parameters are for atoms at rest. Velocities are for the γ ray of 77.3 keV. The splitting has the sign of eQVzz, for the ground level's tabulated quadrupole moment Q of +547 mb (Stone, IAEA, INDC(NDS)-0833, 2021). A site's number counts its element's sites in the structure's order.", "At Au1 the isomer shift comes out as +5.60 mm/s.", "At Au2 the isomer shift comes out as +6.67 mm/s.", "By Löwdin's projections in the DFT code, Au1's d orbitals hold 9.67 electrons, and dxy + dx²−y² − (dxz + dyz)/2 − dz² is +0.04, with z along the axis of Vzz; Au2's d orbitals hold 9.60 electrons, and dxy + dx²−y² − (dxz + dyz)/2 − dz² is +0.03, with z along the axis of Vzz. These counts move charge from anions to cations, so they compare only between sites with like neighbours, and to about 0.03 electron. A positive imbalance makes Vzz more positive, but uneven p orbitals, which aren't counted, often outweigh it.", "The isomer shift is against a source in Pt, from the density at the nucleus by a straight line that is fitted to the measured shifts of 12 sites. It misses those by nearly a fifth of their range, so the shift isn't given as a value."]}, "run_times": {"this_property": ["r²SCAN single point with electric field gradients (9 atoms, 1,792 k-points): 89 s on 16 vCPUs (Intel Xeon).", "r²SCAN single point with electric field gradients on a coarser k-mesh as a check (9 atoms, 864 k-points): 2.1 min on 4 vCPUs (Intel Xeon).", "r²SCAN single point (9 atoms, 384 k-points): 60 s on 4 vCPUs (AMD EPYC).", "Together these used 36 vCPU-minutes."]}}